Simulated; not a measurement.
{"formula": "Nb6VSn", "space_group": "Pm-3", "property": "Mössbauer parameters", "of": {"nucleus": "119Sn"}, "method": {"name": "r²SCAN", "program": "dft", "known_error": "In our tests its isomer shifts missed 27 measured ones by 0.12 mm/s on average, and its splittings were typically a quarter off, and too large for tin(II)."}, "notes": ["The parameters are for atoms at rest. Velocities are for the γ ray of 23.87 keV.", "The hyperfine field rests on the calculated magnetic order, leaves out its orbital and dipolar parts, and isn't given as a value. At Sb in Pd₂MnSb it was 15% too large (Phys. Rev. C 13, OSTI 7362589).", "The isomer shift is against CaSnO₃ or SnO₂, from the density at the nucleus by a straight line that is fitted to the measured shifts of 27 sites. How well it ranks similar crystals hasn't been tested.", "The values leave out spin–orbit coupling.", "The remaining notes are on the crystal's structure and ground state.", "r²SCAN can give a metal moments that are too large, or that the real one lacks, and can choose the wrong order."], "values": {"sites": {"Sn": {"isomer_shift_mm_per_s": 1.46, "quadrupole_splitting_mm_per_s": 0, "contact_hyperfine_field_T": null}}}, "structure": {"cell": {"a": 5.237}, "sites": [["Nb", "6f", 0.2401, 0, 0.5], ["V", "1a", 0, 0, 0], ["Sn", "1b", 0.5, 0.5, 0.5]], "relaxed_in": "r²SCAN", "starting_structure": "a calculated one from the Alexandria database"}, "ground_state": {"method": "r²SCAN", "program": "dft", "energy_above_hull_meV_per_atom": 6, "magnetic_order": "ferromagnetic"}, "notes_on_the_results": {"notes": ["At Sn the calculation gives a contact hyperfine field of −2.4 T, counted as positive along the crystal's net spin moment.", "By Löwdin's projections, Sn's valence shell holds 1.19 s and 3.05 p electrons. These counts move charge from anions to cations, so they compare only between sites with like neighbours, and to about 0.03 electron. In a few test crystals an s electron was worth about +3.6 mm/s of shift, and a p electron −0.4."]}, "run_times": {"this_property": ["r²SCAN single point with electric field gradients, 2 runs (8 atoms, spin-polarised): 30 s (1,372 k-points) and 32 s (2,662 k-points) on 16 vCPUs (AMD EPYC).", "r²SCAN single point (8 atoms, 1,024 k-points, spin-polarised): 83 s on 4 vCPUs (AMD EPYC).", "Together these used 22 vCPU-minutes."]}}